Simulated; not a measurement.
{"formula": "CaAg2RuF8", "space_group": "P2/m", "property": "relaxed structure and formation energy", "method": {"name": "r²SCAN", "program": "dft", "known_error": "On oxides and halides in our tests, it missed measured formation enthalpies by 0.07 eV per atom and volumes by 1% on average. Its competing phases and elements may have used any of our builds. Put on one zero, their energies agreed within 0.13 meV per atom in nine of ten, but about one magnetic run in fifty ended in another state."}, "notes": ["The hull is built from a list of measured and predicted phases of these elements, in the same method. Most of those were relaxed by a learned potential and then loosely by DFT, which in a few left the potential's cell as it was.", "In our tests the cohesive energies of 22 transition metals missed by 0.4 eV per atom on average, and a compound carries its elements' errors in proportion.", "A label such as F1 counts that element's sites, in the structure's order.", "The formation energy is relative to fcc Ag, fcc Ca, hcp Ru and F₂ molecules.", "Our list of phases has no other structure of this formula, so none was compared.", "Its gap is called direct or indirect in the zone of the magnetic cell, which is twice as large as the crystal's primitive cell and folds its bands.", "The calculation leaves out spin–orbit coupling, which is strong on Ru, and can change or remove the moments, and with them the order and any gap.", "r²SCAN can choose the wrong magnetic order, or give one to a crystal that really has none."], "caution": "Some of these results are doubtful; see the notes after them.", "values": {"formation_energy_eV_per_atom": -2.249, "energy_above_hull_meV_per_atom": 64, "cohesive_energy_eV_per_atom": 4.01, "band_gap_eV": 0.82, "gap_is_direct": true, "least_direct_gap_eV": 0.82, "density_g_per_cm3": 4.86, "volume_Å3_per_atom": 14.48, "magnetic_order": "antiferromagnetic", "kind_of_order_is_decided_in_this_method": true, "net_moment_μB_per_formula_unit": 0.0, "dimensions_of_bonding": 3, "is_polar": false, "nearest_neighbours_Å": {"Ru–F": 1.89, "Ca–F": 2.21, "Ag–F": 2.33}, "neighbours": {"Ag": "6 F (2 at 2.33, 2 at 2.47 and 2 at 2.49 Å)", "Ca": "8 F (2 at 2.21, 4 at 2.39 and 2 at 2.91 Å)", "Ru": "6 F (2 at 1.89 and 4 at 1.97 Å) [RuF₆ octahedron, angles 81 to 99°]", "F1": "2 Ca at 2.21 and 2.91 Å and 2 Ag at 2.33 Å", "F2": "1 Ru at 1.89 Å and 2 Ag at 2.47 Å", "F3": "1 Ru at 1.97 Å, 1 Ca at 2.39 Å and 1 Ag at 2.49 Å"}, "shortest_distances_of_other_pairs_Å": {"Ag–Ag": 3.5, "Ca–Ru": 3.53, "Ag–Ru": 3.86, "Ag–Ca": 3.87}, "lowest_mixture_of_other_formulas": [{"formula": "Ag2RuF6", "space_group": "P4_2/mnm", "share_of_atoms": 0.75, "formation_energy_eV_per_atom": -1.669, "structure_is_from": "OQMD"}, {"formula": "CaF2", "space_group": "Fm-3m", "share_of_atoms": 0.25, "formation_energy_eV_per_atom": -4.245, "structure_is_from": "the Materials Project"}], "energy_above_that_mixture_meV_per_atom": 64}, "structure": {"cell": {"a": 4.362, "b": 7.057, "c": 5.662, "beta": 94.44}, "sites": [["Ag", "2i", 0, 0.2517, 0], ["Ca", "1g", 0.5, 0, 0.5], ["Ru", "1h", 0.5, 0.5, 0.5], ["F", "2m", 0.0698, 0, 0.2659], ["F", "2n", 0.1357, 0.5, 0.2971], ["F", "4o", 0.3849, 0.2872, 0.6996]], "relaxed_in": "r²SCAN", "before_relaxation": {"source": "a calculated one from the Alexandria database", "space_group": "P2/m", "cell": {"a": 5.089, "b": 6.969, "c": 5.553, "beta": 91.83}, "sites": [["Ag", "2i", 0, 0.2536, 0], ["Ca", "1g", 0.5, 0, 0.5], ["Ru", "1h", 0.5, 0.5, 0.5], ["F", "2m", 0.1744, 0, 0.2334], ["F", "2n", 0.2047, 0.5, 0.2741], ["F", "4o", 0.3441, 0.285, 0.6857]]}}, "notes_on_the_results": {"notes": ["DFT reaches this structure both by itself and after a learned potential has taken the relaxation's first steps. No distortion of lower symmetry was looked for, except any that an order of spins or orbitals brings, so the crystal may be unstable against one.", "The crystal's relaxation moved far from the starting structure.", "Through its 6 F, Ag shares edges with 2 Ag and 2 Ca, and corners with 2 Ca and 4 Ru. Through its 8 F, Ca shares edges with 4 Ag, 2 Ca and 2 Ru, and corners with 4 Ag. Through its 6 F, Ru shares edges with 2 Ca, and corners with 8 Ag.", "Without a U, the gap in r²SCAN of a compound with moments on an open d shell can be several times too narrow."]}, "run_times": {"relaxation_and_ground_state": ["The learned potential PET-MAD, first guess at the structure, which DFT may not use (12 atoms): 14 s on 4 vCPUs (Intel Xeon).", "r²SCAN single point, 9 runs (12 atoms): from 12 s (120 k-points, light settings) to 21 s (126 k-points, spin-polarised, light settings) on 4 vCPUs (AMD EPYC), summing to 2.6 min.", "r²SCAN single point, 15 runs (spin-polarised): from 8 s (12 atoms, 144 k-points, light settings) to 19 s (24 atoms, 80 k-points, light settings) on 16 vCPUs (AMD EPYC), summing to 3.5 min.", "r²SCAN relaxation, 9 runs (spin-polarised): from 8 s (12 atoms, 48 k-points, 2 steps) to 58 s (24 atoms, 48 k-points, 13 steps) on 16 vCPUs (AMD EPYC), summing to 3.6 min.", "r²SCAN single point with band energies, 2 runs (24 atoms, 120 k-points, spin-polarised): 35 s (bands at 35 k-points) and 60 s (bands at 130 k-points) on 16 vCPUs (AMD EPYC).", "Together these used 2.5 vCPU-hours."]}}